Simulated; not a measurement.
{"material": "amorphous Tm₀.₈Ti₀.₂O₁.₆ on GaN", "family": "amorphous insulators on GaN and silicon carbide", "design": {"channel": "GaN", "host": "Tm", "guest": "Ti", "share": 0.2, "nitrogen": 0}, "what": "one cell of amorphous Tm₀.₈Ti₀.₂O₁.₆", "formula": "Ti8Tm32O64", "method": "Quenched from the melt with the learned potential PET-MAD, which also gave the vibrations, and relaxed with its cell in r²SCAN (our DFT code). The gap with vibrations is from one snapshot, so its difference from the gap at rest is noisy. A gap is at Γ. It passes over one filled level for every 20 anions, and up to as many empty ones that are spread over fewer than ten atoms. The optical permittivity is from r²SCAN in VASP.", "check_against_measurements": {"summary": "Barriers for holes were compared with 18 photoemission values from three groups, mostly of simple oxides on GaN. A change of insulator within one group's values was 0.63 eV off, against 1.03 eV for predicting no change, but among the metal oxides alone it was hardly better than predicting no change. Barriers for electrons failed the same check (1.6 eV off, no better than no change), and oxynitrides, the interface's own dipole and the other properties are unchecked.", "properties": {"barrier for holes": {"bar": "missed, with an error in a change of 0.63 eV, where 0.5 was allowed and predicting no change gives 1.03", "least_change_taken_as_resolved": "0.65 eV"}}, "failed": {"barrier for electrons": "an error in a change of 1.63 eV, against a bar of 0.50 and 1.60 for predicting no change"}}, "known_limit": "Against 12 measured cases on GaN and SiC, ten of this method's conduction edges were within about 0.8 eV, as often high as low. MgO's was about 3 eV too low, and that of an oxide of Al and Ti 1.5 eV too high. So a change in the barrier for electrons between insulators was no better than predicting none. Where our DFT code holds a lanthanide's 4f shell in the core, it uses pslibrary's PAW files with an added f projector. That projector was set by agreement with VASP, so a repeat in VASP isn't wholly independent.", "caveats": ["The learned potential treated Tm as Lu. DFT has Tm with its 4f shell in the core, so the edges leave out any 4f levels.", "By our own rule, a cell is partly crystallised if its cations' strongest Bragg peak is over half a perfect crystal's. Glassy ones have 0.15 to 0.4 of it, and some lie between.", "The hybrid's gaps of these glasses can miss those of real films by about 2 eV either way. Silica's is 9.9 eV against a measured 8.9 (Afanas'ev and Stesmans, 2000), and MgO's barriers on GaN are 2.3 eV for holes and 0.1 for electrons, against a measured 1.2 and 2.8 (Supardan and colleagues, 2019)."], "quench_ps": 13.8, "partly_crystallised": false, "density_g_cm3": 8.129, "optical_permittivity_zz": 4.018, "gap_ev": {"r2scan": 3.803, "hse06": 5.066, "dielectric_dependent_pbe0": 5.826, "dielectric_dependent_pbe0_with_vibrations": 5.677}, "cations": {"Ti": {"anions_around": 5.125, "median_bond_angstrom": 1.901}, "Tm": {"anions_around": 6.625, "median_bond_angstrom": 2.254}}, "largest_force_left_ev_angstrom": 0.055, "structure_from_learned_potential": {"lattice_angstrom": [[11.157, 0.0, 0.0], [0.0, 11.157, 0.0], [0.0, 0.0, 11.157]], "sites_fractional": [["O", 0.4092, 0.9166, 0.8373], ["O", 0.1983, 0.7918, 0.1525], ["Tm", 0.6769, 0.6271, 0.8385], ["O", 0.3743, 0.5231, 0.1126], ["Ti", 0.8834, 0.8324, 0.711], ["Tm", 0.3847, 0.9935, 0.0212], ["O", 0.0107, 0.0612, 0.7039], ["O", 0.5341, 0.2638, 0.864], ["Tm", 0.6583, 0.4117, 0.25], ["O", 0.2747, 0.8857, 0.6174], ["O", 0.6319, 0.5911, 0.1831], ["Tm", 0.2461, 0.8137, 0.8047], ["Tm", 0.8644, 0.1468, 0.1736], ["O", 0.3104, 0.0262, 0.215], ["O", 0.8424, 0.5065, 0.2688], ["Tm", 0.0574, 0.891, 0.0463], ["Tm", 0.216, 0.6161, 0.0451], ["O", 0.7607, 0.2445, 0.3208], ["Tm", 0.1335, 0.0765, 0.3099], ["O", 0.001, 0.0291, 0.4461], ["Tm", 0.8475, 0.1195, 0.7962], ["Tm", 0.5, 0.475, 0.5079], ["Ti", 0.3845, 0.5638, 0.8013], ["Ti", 0.1202, 0.3786, 0.8509], ["O", 0.7011, 0.1922, 0.7012], ["Tm", 0.802, 0.6587, 0.1291], ["O", 0.9019, 0.7839, 0.0099], ["O", 0.0748, 0.4955, 0.982], ["Tm", 0.5841, 0.9677, 0.2844], ["O", 0.1244, 0.699, 0.4969], ["O", 0.8701, 0.2631, 0.5486], ["Tm", 0.8645, 0.9056, 0.3555], ["O", 0.5806, 0.0094, 0.9456], ["Ti", 0.5606, 0.9274, 0.7856], ["O", 0.7715, 0.937, 0.7939], ["O", 0.5236, 0.5407, 0.9183], ["Tm", 0.3111, 0.4763, 0.2907], ["Ti", 0.5962, 0.3196, 0.7245], ["O", 0.4802, 0.3805, 0.3188], ["O", 0.7237, 0.7463, 0.3977], ["O", 0.5029, 0.1144, 0.3948], ["Ti", 0.5917, 0.1694, 0.0126], ["Tm", 0.3842, 0.0269, 0.5222], ["O", 0.0162, 0.2297, 0.2754], ["Tm", 0.7922, 0.363, 0.9593], ["O", 0.445, 0.8762, 0.4102], ["O", 0.2863, 0.451, 0.8723], ["Tm", 0.0693, 0.1902, 0.5681], ["O", 0.9552, 0.0356, 0.9543], ["O", 0.4094, 0.1879, 0.0395], ["O", 0.717, 0.4352, 0.7645], ["O", 0.8393, 0.6783, 0.7445], ["Tm", 0.1052, 0.7028, 0.3073], ["Tm", 0.6828, 0.1702, 0.4937], ["O", 0.1562, 0.2656, 0.7371], ["O", 0.324, 0.6883, 0.3116], ["O", 0.7576, 0.1586, 0.981], ["O", 0.0431, 0.4998, 0.744], ["O", 0.2078, 0.9731, 0.9417], ["Tm", 0.4327, 0.3801, 0.9939], ["O", 0.0433, 0.8167, 0.736], ["O", 0.5496, 0.2949, 0.568], ["O", 0.3091, 0.5146, 0.4819], ["Tm", 0.6144, 0.8196, 0.5352], ["Tm", 0.1379, 0.5264, 0.5744], ["O", 0.1238, 0.737, 0.9355], ["O", 0.5979, 0.7765, 0.7349], ["O", 0.4809, 0.47, 0.7038], ["O", 0.136, 0.5356, 0.2186], ["O", 0.6167, 0.3383, 0.0692], ["Tm", 0.9181, 0.3546, 0.3843], ["O", 0.9964, 0.9905, 0.2031], ["Tm", 0.3322, 0.7214, 0.5091], ["Ti", 0.8022, 0.6008, 0.4033], ["O", 0.1348, 0.2672, 0.9744], ["Tm", 0.8799, 0.4157, 0.6658], ["O", 0.7577, 0.9553, 0.1896], ["Tm", 0.0908, 0.8928, 0.5528], ["O", 0.8175, 0.5531, 0.9661], ["O", 0.3556, 0.6914, 0.9209], ["O", 0.5416, 0.9887, 0.6361], ["Tm", 0.9774, 0.6359, 0.8804], ["O", 0.885, 0.8466, 0.5548], ["O", 0.912, 0.5358, 0.5089], ["Tm", 0.0833, 0.3589, 0.1372], ["O", 0.0789, 0.3677, 0.4948], ["O", 0.6844, 0.4909, 0.4375], ["O", 0.7034, 0.9846, 0.4357], ["O", 0.2512, 0.3038, 0.2284], ["Tm", 0.1088, 0.1122, 0.8651], ["O", 0.578, 0.1166, 0.1659], ["O", 0.1939, 0.8842, 0.372], ["Ti", 0.3213, 0.8494, 0.2641], ["O", 0.2833, 0.6434, 0.6961], ["O", 0.5086, 0.6652, 0.5332], ["Tm", 0.7648, 0.9223, 0.9971], ["O", 0.9221, 0.7306, 0.2815], ["O", 0.9288, 0.3018, 0.8261], ["O", 0.4571, 0.8538, 0.1514], ["Tm", 0.4113, 0.2018, 0.2475], ["O", 0.6636, 0.7533, 0.9933], ["O", 0.8962, 0.323, 0.1042], ["Tm", 0.5038, 0.6731, 0.0725], ["O", 0.2259, 0.1213, 0.481]]}, "structure_after_r2scan": {"lattice_angstrom": [[11.286, -0.096, 0.092], [-0.096, 10.98, -0.219], [0.092, -0.219, 11.237]], "sites_fractional": [["O", 0.4011, 0.9205, 0.8306], ["O", 0.1998, 0.79, 0.1529], ["Tm", 0.6717, 0.6231, 0.8423], ["O", 0.3699, 0.5161, 0.1119], ["Ti", 0.8848, 0.8165, 0.7049], ["Tm", 0.3846, 0.985, 0.0225], ["O", 0.0157, 0.0602, 0.702], ["O", 0.5265, 0.254, 0.8585], ["Tm", 0.6567, 0.4091, 0.2486], ["O", 0.2728, 0.8928, 0.6188], ["O", 0.6295, 0.5884, 0.1857], ["Tm", 0.2411, 0.8118, 0.8035], ["Tm", 0.8685, 0.1447, 0.1698], ["O", 0.3093, 0.0256, 0.2154], ["O", 0.8371, 0.5122, 0.2732], ["Tm", 0.055, 0.8904, 0.0529], ["Tm", 0.216, 0.6115, 0.0395], ["O", 0.762, 0.2448, 0.3185], ["Tm", 0.1381, 0.088, 0.311], ["O", 0.0049, 0.0356, 0.4488], ["Tm", 0.8508, 0.1157, 0.7918], ["Tm", 0.4971, 0.4719, 0.5132], ["Ti", 0.3857, 0.5689, 0.8052], ["Ti", 0.106, 0.3759, 0.8488], ["O", 0.7051, 0.1895, 0.6997], ["Tm", 0.7969, 0.6704, 0.1358], ["O", 0.8984, 0.7871, 0.0049], ["O", 0.0669, 0.4942, 0.9828], ["Tm", 0.5864, 0.9672, 0.282], ["O", 0.1291, 0.7, 0.4977], ["O", 0.867, 0.2711, 0.5481], ["Tm", 0.8704, 0.9118, 0.3543], ["O", 0.5781, 0.0012, 0.9416], ["Ti", 0.5514, 0.9272, 0.7836], ["O", 0.7846, 0.928, 0.7904], ["O", 0.5191, 0.538, 0.9241], ["Tm", 0.3095, 0.4748, 0.2913], ["Ti", 0.598, 0.3134, 0.7274], ["O", 0.4788, 0.3812, 0.3186], ["O", 0.7297, 0.7473, 0.3892], ["O", 0.506, 0.1162, 0.3911], ["Ti", 0.5906, 0.1695, 0.0115], ["Tm", 0.3876, 0.0357, 0.5245], ["O", 0.0141, 0.2345, 0.2734], ["Tm", 0.7944, 0.3626, 0.9614], ["O", 0.4471, 0.8788, 0.4131], ["O", 0.2828, 0.4592, 0.8738], ["Tm", 0.0705, 0.1964, 0.5707], ["O", 0.9583, 0.0407, 0.959], ["O", 0.4113, 0.1828, 0.0415], ["O", 0.7182, 0.4294, 0.7749], ["O", 0.8385, 0.6592, 0.7416], ["Tm", 0.1063, 0.7018, 0.3086], ["Tm", 0.6865, 0.1751, 0.4918], ["O", 0.1602, 0.2643, 0.737], ["O", 0.3207, 0.6877, 0.3109], ["O", 0.7543, 0.154, 0.9712], ["O", 0.0453, 0.5023, 0.7448], ["O", 0.2064, 0.9703, 0.9472], ["Tm", 0.4218, 0.3732, 0.9845], ["O", 0.0412, 0.8109, 0.7353], ["O", 0.546, 0.2883, 0.5742], ["O", 0.3121, 0.5149, 0.4822], ["Tm", 0.6159, 0.8238, 0.5313], ["Tm", 0.1456, 0.5321, 0.5799], ["O", 0.1231, 0.734, 0.9368], ["O", 0.5981, 0.7751, 0.7356], ["O", 0.4913, 0.4799, 0.7081], ["O", 0.1378, 0.5311, 0.2172], ["O", 0.6166, 0.3374, 0.0638], ["Tm", 0.9175, 0.3588, 0.3866], ["O", 0.9988, 0.9987, 0.2074], ["Tm", 0.336, 0.7264, 0.5055], ["Ti", 0.7934, 0.5971, 0.4107], ["O", 0.1419, 0.2684, 0.9712], ["Tm", 0.8782, 0.4295, 0.6677], ["O", 0.7611, 0.9521, 0.1865], ["Tm", 0.093, 0.9001, 0.5549], ["O", 0.8127, 0.5553, 0.9729], ["O", 0.3579, 0.699, 0.9242], ["O", 0.541, 0.9883, 0.6356], ["Tm", 0.9723, 0.6357, 0.8861], ["O", 0.89, 0.8396, 0.5502], ["O", 0.9061, 0.5405, 0.5098], ["Tm", 0.0841, 0.3551, 0.1351], ["O", 0.0767, 0.3733, 0.4971], ["O", 0.6801, 0.4829, 0.4424], ["O", 0.7053, 0.9865, 0.434], ["O", 0.2475, 0.2934, 0.2325], ["Tm", 0.1131, 0.1068, 0.8652], ["O", 0.5775, 0.1129, 0.1609], ["O", 0.1938, 0.8885, 0.3734], ["Ti", 0.3174, 0.8513, 0.2633], ["O", 0.2885, 0.644, 0.6967], ["O", 0.5106, 0.667, 0.5248], ["Tm", 0.7612, 0.9218, 0.9913], ["O", 0.9356, 0.7474, 0.2622], ["O", 0.9355, 0.305, 0.825], ["O", 0.4575, 0.854, 0.1549], ["Tm", 0.4131, 0.1995, 0.2473], ["O", 0.6606, 0.7507, 0.9993], ["O", 0.8975, 0.3216, 0.1018], ["Tm", 0.5021, 0.6671, 0.0808], ["O", 0.2282, 0.1272, 0.4845]]}, "run_times": ["r²SCAN and HSE06 on the channel's crystal in our DFT code (4 atoms): 11 s on 16 vCPUs (Intel Xeon).", "melt, quench and vibrations of the glass with PET-MAD, 6 runs (104 atoms): 790 to 1,657 s each on 4 vCPUs (AMD EPYC, Intel Xeon).", "r²SCAN relaxation of the glass in our DFT code, 6 runs (104 atoms): 150 to 540 s each on 16 vCPUs (AMD EPYC, Intel Xeon).", "levels of the glass in our DFT code, once with HSE06 and twice with dielectric-dependent PBE0, 6 runs (104 atoms): 313 to 542 s each on 16 vCPUs (AMD EPYC, Intel Xeon).", "melt and quench of the insulator on the channel with PET-MAD, 10 runs (281 atoms): 773 to 3,051 s each on 16 vCPUs (AMD EPYC, Intel Xeon).", "r²SCAN relaxation of the stack in our DFT code, 10 runs (371 atoms): 393 to 1,721 s each on 16 vCPUs (AMD EPYC, Intel Xeon)."]}